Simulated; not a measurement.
{"formula": "BaTa2O3(PO4)2", "space_group": "R-3m", "property": "band gap", "method": {"name": "HSE06, without phonons or spin–orbit coupling, but for the values that name the coupling", "program": "dft"}, "notes": ["The change that spin–orbit coupling makes to the gap is from HSE06 made self-consistent with it."], "structure": {"cell": {"a": 5.29, "c": 29.153}, "sites": [["Ba", "3a", 0, 0, 0], ["Ta", "6c", 0, 0, 0.1292], ["P", "6c", 0, 0, 0.3997], ["O", "6c", 0, 0, 0.3481], ["O", "9d", 0.5, 0, 0.5], ["O", "18h", 0.1588, 0.8412, 0.5819]], "relaxed_in": "r²SCAN", "starting_structure": "a calculated one, made by putting other elements into a structure from the Materials Project or the Crystallography Open Database and relaxing it with the learned potential PET-OMat"}, "values": {"band_gap_eV": 4.35, "gap_type": "direct", "valence_top_at": "Γ", "conduction_bottom_at": "Γ", "least_direct_gap_eV": 4.35, "band_gap_with_spin_orbit_eV": 4.27, "least_direct_gap_with_spin_orbit_eV": 4.27}, "ground_state": {"method": "r²SCAN", "program": "dft", "energy_above_hull_meV_per_atom": 0, "band_gap_eV": 3.29, "band_gap_with_spin_orbit_eV": 3.19, "magnetic_order": "none"}, "notes_on_the_results": {"on_the_method": {"known_error": "In our tests on 35 oxides of early transition metals to which it gave over 4 eV, HSE06's gap was always wider than the measured one, mostly an edge of absorption, by 1.0 eV on average."}}, "run_times": {"this_property": ["HSE06 single point with band energies (16 atoms, 25 k-points, bands at 3 k-points): 9 s on 16 vCPUs (AMD EPYC).", "HSE06 single point (16 atoms, 25 k-points): 13 s on 16 vCPUs (AMD EPYC).", "HSE06+SOC single point (16 atoms, 25 k-points): 28 s on 16 vCPUs (AMD EPYC).", "Together these used 13 vCPU-minutes."]}}